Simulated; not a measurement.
{"formula": "Ra2AcUO6", "space_group": "Fm-3m", "property": "magnetic ground state among collinear orders", "method": {"name": "r²SCAN+U (U = 1 eV on uranium)", "program": "dft", "known_error": "On oxides and halides of Ce and uranium we have tested it on only two measured magnets, which are too few to give its error."}, "notes": ["The moments are spins alone, and a site's is that within a sphere whose radius is about 0.4 of its atom's shortest bond.", "The values with spin–orbit coupling rest on a further run, with no atom moved and the spins started along c. All the others leave it out. A small change in an actinide's spin doesn't show that the coupling matters little.", "Nearly all the compounds of Ra from which the hull is built are copies of like elements' compounds, so a missing competing phase is likelier than usual.", "The moments on uranium are the spins alone, without the orbital moment, which opposes the spin and is usually as large or larger. The real moments on uranium, and their order, may be quite different, or they may vanish.", "In our tests on UO₂, CeO₂ and CeF₃, the gap in r²SCAN+U was about 1 to 3 eV too narrow (against the measured gaps in Chen and Kaltsoyannis, J. Phys. Chem. C 126, 11426, 2022; Lukens et al., Chemical Science, 2023; and Itoh et al., Journal of Luminescence, 2009).", "With spin–orbit coupling a gap in r²SCAN+U is usually too narrow, so it needn't be nearer the real one than the gap without."], "caution": "Some of these results are doubtful; see the notes after them.", "values": {"magnetic_order": "antiferromagnetic", "kind_of_order_is_decided_in_this_method": true, "net_moment_μB_per_formula_unit": 0.0, "site_moments_μB": {"U": [0.9, -0.9]}, "with_spin_orbit": {"sizes_of_spin_moments_μB": {"U": 0.84}}, "without_it_on_the_same_k_points": {"sizes_of_spin_moments_μB": {"U": 0.9}}, "list_of_orders": [{"order": "the ground state's order (spins opposed in half of the U–U pairs at 6.49 Å)", "energy_meV_per_magnetic_atom": -0.6}, {"order": "parallel spins", "energy_meV_per_magnetic_atom": 0}, {"order": "spins opposed in 2/3 of the U–U pairs at 6.49 Å", "energy_meV_per_magnetic_atom": 0.0}, {"order": "no moments", "energy_meV_per_magnetic_atom": 856}]}, "structure": {"cell": {"a": 9.178}, "sites": [["Ra", "8c", 0.25, 0.25, 0.25], ["Ac", "4a", 0, 0, 0], ["U", "4b", 0.5, 0.5, 0.5], ["O", "24e", 0.2655, 0, 0]], "relaxed_in": "r²SCAN+U (U = 1 eV on uranium)", "starting_structure": "a guess, made by putting other elements into another crystal's structure, with its cell estimated from like compounds, by learned potentials and a fit to DFT's volumes"}, "ground_state": {"method": "r²SCAN+U", "program": "dft", "energy_above_hull_meV_per_atom": 0}, "notes_on_the_results": {"notes": ["By their coarse meshes of k-points, the list's energies can be several meV off.", "The lowest orders that were compared lie within 1 meV per magnetic atom of each other, so in this method the crystal would order only below about 10 K, if at all, unless other pairs of spins couple more strongly.", "Spins are opposed in half of the U–U pairs at 6.49 Å and in all at 9.18 Å. The spins form alternating (111) layers, 5.3 Å apart. With its spins parallel, the net moment is 1.00 μB per formula unit, which counts the spin outside the spheres too.", "This is the lowest state found from four collinear starts. The list's distances and energies, per U, are from rougher runs with fewer k-points, on the structure relaxed from parallel spins. With the full k-points, and relaxed only where that promised a gain, this state lies 0.6 meV per U below parallel spins. Relaxing this order promised next to no gain, so its structure is the one to which the parallel start relaxed. In the list, the state at +856 is a metal.", "The electrons with a U may settle in several states, and this is the lowest that a search found in this cell."]}}